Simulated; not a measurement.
{"material": "ScOsGe", "space_group": "P-62m (189)", "method": "Plane-wave PAW DFT in our DFT code, on a perfect, fully ordered crystal, which may really be disordered, or stable only at another pressure or temperature. The main method, r²SCAN, relaxed it at 0 K within its space group, and searched its primitive cell for a lower electronic or magnetic state. Its Fermi surface is in r²SCAN, PBEsol, LAK (the meta-GGA of Lebeda, Aschebrock and Kümmel), HSE06 and r²SCAN with spin–orbit coupling, all from that structure and any moments, with no further search. Spin–orbit coupling is left out unless it's named. The interpolated bands were cut into sheets at a row of energies, for a thermal mean at 295 K, and Chambers's formula was summed over the electrons' semiclassical orbits on them, without magnetic breakdown. Except in any section on phonons, the scattering isn't calculated. Every state is assumed to have either the same mean free path λ or the same relaxation time, whose size then cancels from the weak-field Hall coefficient. The Hall tensors for assumed scattering in r²SCAN, PBEsol, LAK, HSE06 and r²SCAN with spin–orbit coupling, at 295 and 0 K, and any bands' parts of them, come instead from further runs, in which our own code summed the weak-field limit of Chambers's formula over the sheets' triangles, with no orbits. Those sheets were cut at the usual accuracy.", "definitions": "The Hall tensor R is that of E = (R B) × J, and is negative for electrons. Its mean is a third of its trace. The Hall density is 1/|eR|, from that mean, and counts the carriers only for a single round pocket. ρλ is the resistivity times an equal path, and its mean is that of the mean conductivity. The Hall mobility is the size of the mean R over the mean resistivity, so in an anisotropic metal it mixes directions. It's left out where the anisotropy is extreme, or puts it above the mobility for every choice of axes. The ballistic conductance is per area of the named plane. x lies along a, y in the plane of a and b, and z at right angles to both.", "tests": "Our tests, as shares of a Hall tensor's largest component (or of 0.5e-10 m³/C, if that is more), for assumed scattering: in the main method, finer meshes and sheets moved about 4,000 metals' tensors at 0 K by a median 0.3%, about one in 100 by over 10%, and the worst by 56%. Our own sum over the triangles stands in for the orbits where the usual sheets failed, where ρλ differs over tenfold between directions, or where the tensors at 0 and 295 K lie very far apart. In PBEsol, VASP with BoltzTraP2 repeated 131 cells of up to 8 atoms within a median 2.5% for equal paths and 5% for equal times, though a tenth were over about 20% off, and the worst 73%. The finer settings moved the mean transverse magnetoresistance at 100 T nm by a median 0.3% of itself and up to 20%, where it's over 0.001%. HSE06's k-mesh is twice as coarse as the others', and neither it nor the phonons' meshes were tested.", "lab_check": "Our Hall coefficients missed their lab check, which was fixed beforehand for equal paths. In 15 nonmagnetic compounds at room temperature, two of them silicides and none an aluminide, the main method's differed from the measured ones by a median 59%, with one sign wrong, and 5 of 14 elements' signs were wrong too. For equal times the compounds' differed by 57%, with no sign wrong. With the phonons' own scattering they differed by 39%, with no sign wrong, in the 14 that gave a value. Most of the measurements are of films or were read off figures, and three doubtful ones were left out. Other studies of three of our worst misses, which we looked for only afterwards, differ from those used by up to tenfold and lie nearer to ours, so these figures may overstate our errors up to twofold.", "series": ["Crystals in P-62m with 1+2 Ge, 3 Os and 3 X in the primitive cell: Hall coefficients", "Crystals in P-62m with 1+2 Ge, 3 Sc and 3 X in the primitive cell: Hall coefficients"], "doubts": ["Some of these results are doubtful; see the notes after them."], "with_the_phonons'_scattering": "Its phonons weren't calculated, so its stability is unchecked too.", "Hall_coefficient_at_295_K_for_assumed_scattering_1e-10_m3_C": {"r²SCAN": {"equal_mean_free_paths": {"field along a": -10.3, "field along c": 37.8, "mean": 5.74}, "equal_relaxation_times": {"field along a": 8.09, "field along c": 63.8, "mean": 26.7}}, "PBEsol": {"equal_mean_free_paths": {"field along a": -4.32, "field along c": 20.9, "mean": 4.1}, "equal_relaxation_times": {"field along a": 8.64, "field along c": 46.6, "mean": 21.3}}, "LAK": {"equal_mean_free_paths": {"field along a": -0.941, "field along c": 35.9, "mean": 11.3}, "equal_relaxation_times": {"field along a": 10.5, "field along c": 51.9, "mean": 24.3}}, "HSE06": {"equal_mean_free_paths": {"field along a": -0.623, "field along c": 67.2, "mean": 22.0}, "equal_relaxation_times": {"field along a": 8.56, "field along c": 77.3, "mean": 31.5}}, "r²SCAN with spin–orbit coupling": {"equal_mean_free_paths": {"field along a": -9.09, "field along c": 24.8, "mean": 2.2}, "equal_relaxation_times": {"field along a": 9.23, "field along c": 60.3, "mean": 26.3}}}, "its_mean_for_equal_paths": {"sign": "All 5 methods with a value have it positive, though they share that assumption.", "range_across_methods_1e-10_m3_C": 19.8, "as_percent_of_their_mean_size": 220.0}, "from_that_mean": {"r²SCAN": {"sign": "as of holes", "Hall_density_1e22_per_cm3": 1.09, "Hall_density_per_atom": 0.175}, "PBEsol": {"sign": "as of holes", "Hall_density_1e22_per_cm3": 1.52, "Hall_density_per_atom": 0.245}, "LAK": {"sign": "as of holes", "Hall_density_1e22_per_cm3": 0.55, "Hall_density_per_atom": 0.0883}, "HSE06": {"sign": "as of holes", "Hall_density_1e22_per_cm3": 0.284, "Hall_density_per_atom": 0.0456}}, "by_band_in_r²SCAN_for_equal_paths": {"about": "The bands near the Fermi level, upwards in energy, but for those with next to no part. Two that a screw axis sticks together on a face of the zone count as one.", "bands": [{"percent_of_the_conductivity": 41.7, "part_of_the_mean_Hall_coefficient_1e-10_m3_C": 5.32}, {"percent_of_the_conductivity": 42.3, "part_of_the_mean_Hall_coefficient_1e-10_m3_C": 8.84}, {"percent_of_the_conductivity": 16.0, "part_of_the_mean_Hall_coefficient_1e-10_m3_C": -8.42}]}, "magnetoresistance": {"about": "The rise of the resistivity in a field, in % and to no finer than 0.001, for equal paths. It depends only on the field times the path. A mean is over fields and currents along x, y and z. These values have no lab check.", "transverse_mean": {"r²SCAN": {"100 T nm": 0.96, "1000 T nm": 44.0}, "PBEsol": {"100 T nm": 0.96, "1000 T nm": 48.0}, "LAK": {"100 T nm": 0.8, "1000 T nm": 44.0}, "HSE06": {"100 T nm": 0.58, "1000 T nm": 37.0}, "r²SCAN with spin–orbit coupling": {"100 T nm": 1.0, "1000 T nm": 46.0}}, "longitudinal_mean": {"r²SCAN": {"100 T nm": 0.6, "1000 T nm": 23.0}, "PBEsol": {"100 T nm": 0.61, "1000 T nm": 26.0}, "LAK": {"100 T nm": 0.53, "1000 T nm": 25.0}, "HSE06": {"100 T nm": 0.39, "1000 T nm": 21.0}, "r²SCAN with spin–orbit coupling": {"100 T nm": 0.6, "1000 T nm": 23.0}}, "in_r²SCAN_at_100_T_nm": {"field along x": {"current along x": 0.89, "current along y": 2.6, "current along z": 0.24}, "field along y": {"current along x": 2.5, "current along y": 0.92, "current along z": 0.24}, "field along z": {"current along x": 0.074, "current along y": 0.075, "current along z": 0.0}}}, "Fermi_surface": {"r²SCAN": {"rho_lambda_1e-16_ohm_m2": {"along a": 322.0, "along c": 11.8, "mean": 32.9}, "mean_speed_1e5_m_s": 4.61, "ballistic_conductance_1e15_S_m2": {"(0001)": 0.44, "(10-10)": 0.0661, "(11-20)": 0.0667, "(10-11)": 0.382}}, "PBEsol": {"rho_lambda_1e-16_ohm_m2": {"along a": 258.0, "along c": 9.95, "mean": 27.7}, "mean_speed_1e5_m_s": 3.95, "ballistic_conductance_1e15_S_m2": {"(0001)": 0.521, "(10-10)": 0.0771, "(11-20)": 0.0783, "(10-11)": 0.453}}, "LAK": {"rho_lambda_1e-16_ohm_m2": {"along a": 311.0, "along c": 14.1, "mean": 38.8}, "mean_speed_1e5_m_s": 5.21, "ballistic_conductance_1e15_S_m2": {"(0001)": 0.37, "(10-10)": 0.0658, "(11-20)": 0.0661, "(10-11)": 0.322}}, "HSE06": {"rho_lambda_1e-16_ohm_m2": {"along a": 494.0, "along c": 13.9, "mean": 39.6}, "mean_speed_1e5_m_s": 6.45, "ballistic_conductance_1e15_S_m2": {"(0001)": 0.369, "(10-10)": 0.0507, "(11-20)": 0.051, "(10-11)": 0.32}}, "r²SCAN with spin–orbit coupling": {"rho_lambda_1e-16_ohm_m2": {"along a": 340.0, "along c": 13.1, "mean": 36.6}, "mean_speed_1e5_m_s": 4.7, "ballistic_conductance_1e15_S_m2": {"(0001)": 0.394, "(10-10)": 0.0613, "(11-20)": 0.0614, "(10-11)": 0.343}}}, "at_0_K": {"Hall_coefficient_1e-10_m3_C": {"r²SCAN": {"equal_mean_free_paths": {"field along a": -17.9, "field along c": 23.1, "mean": -4.19}, "equal_relaxation_times": {"field along a": 7.89, "field along c": 63.8, "mean": 26.5}}}, "largest_change_of_a_component_with_finer_meshes_and_sheets_in_r²SCAN": {"equal_mean_free_paths": {"1e-10_m3_C": 0.16, "percent_of_the_largest_component": 0.7}, "equal_relaxation_times": {"1e-10_m3_C": 0.21, "percent_of_the_largest_component": 0.3}}}, "copper_calculated_likewise": {"Hall_coefficient_at_295_K_1e-10_m3_C": {"with_the_phonons'_scattering": {"r²SCAN": -0.399, "PBEsol": -0.389, "RPBE": -0.477}, "equal_mean_free_paths": {"r²SCAN": -0.357, "PBEsol": -0.358, "LAK": -0.35, "HSE06": -0.375}, "equal_relaxation_times": {"r²SCAN": -0.452, "PBEsol": -0.453, "LAK": -0.444, "HSE06": -0.472}}, "transverse_magnetoresistance_at_100_T_nm_percent": {"r²SCAN": 0.027, "PBEsol": 0.027, "LAK": 0.027, "HSE06": 0.028}}, "structure_in_r²SCAN": {"conventional_cell": {"lengths_A": [6.9671, 6.9671, 3.439], "angles_deg": [90.0, 90.0, 120.0]}, "primitive_vectors_A": [[6.9671, 0.0, 0.0], [-3.4836, 6.0337, 0.0], [0.0, 0.0, 3.439]], "fractional_sites": [["Sc", 0.4013, 0.0, 0.0], ["Sc", 0.0, 0.4013, 0.0], ["Sc", 0.5987, 0.5987, 0.0], ["Os", 0.7447, 0.0, 0.5], ["Os", 0.0, 0.7447, 0.5], ["Os", 0.2553, 0.2553, 0.5], ["Ge", 0.0, 0.0, 0.0], ["Ge", 0.3333, 0.6667, 0.5], ["Ge", 0.6667, 0.3333, 0.5]]}, "notes_on_the_results": {"doubts": ["In HSE06 the program warned of a possible lower state, with a gap or unpaired spins, though true metals can get that warning too. None was searched for.", "For a field along at least one axis, the Hall coefficient's sign depends on the scattering.", "In r²SCAN its ρλ differs 27-fold between directions, so a polycrystal's Hall coefficient can lie far from this mean.", "In r²SCAN, PBEsol, LAK, HSE06 and r²SCAN with spin–orbit coupling it conducts so poorly in some direction that the Hall components with the current or the Hall voltage along it, and so their mean, may be numerically unsure."]}, "run_times": ["r²SCAN relaxation of the crystal, with a search for lower electronic states, in our DFT code (9 atoms): 395 s on 32 vCPUs (Intel Xeon).", "r²SCAN Fermi sheets at 295 K, with their orbits in a magnetic field, in our DFT code (9 atoms): 42 s on 16 vCPUs (AMD EPYC).", "r²SCAN Fermi sheets at 0 K, with their orbits in a magnetic field, in our DFT code, 2 runs (9 atoms): 42 to 62 s each on 16 vCPUs (Intel Xeon).", "PBEsol Fermi sheets at 295 K, with their orbits in a magnetic field, in our DFT code (9 atoms): 31 s on 16 vCPUs (AMD EPYC).", "LAK Fermi sheets at 295 K, with their orbits in a magnetic field, in our DFT code (9 atoms): 53 s on 16 vCPUs (Intel Xeon).", "HSE06 Fermi sheets at 295 K, with their orbits in a magnetic field, in our DFT code (9 atoms): 306 s on 16 vCPUs (Intel Xeon).", "r²SCAN with spin–orbit coupling Fermi sheets at 295 K, with their orbits in a magnetic field, in our DFT code (9 atoms): 218 s on 16 vCPUs (Intel Xeon).", "r²SCAN Fermi sheets at 295 K, for the sum over their triangles, in our DFT code (9 atoms): 113 s on 16 vCPUs (Intel Xeon).", "PBEsol Fermi sheets at 295 K, for the sum over their triangles, in our DFT code (9 atoms): 116 s on 16 vCPUs (Intel Xeon).", "LAK Fermi sheets at 295 K, for the sum over their triangles, in our DFT code (9 atoms): 55 s on 16 vCPUs (AMD EPYC).", "HSE06 Fermi sheets at 295 K, for the sum over their triangles, in our DFT code (9 atoms): 242 s on 16 vCPUs (Intel Xeon).", "r²SCAN with spin–orbit coupling Fermi sheets at 295 K, for the sum over their triangles, in our DFT code (9 atoms): 323 s on 16 vCPUs (Intel Xeon).", "r²SCAN Fermi sheets at 0 K, for the sum over their triangles, in our DFT code (9 atoms): 36 s on 16 vCPUs (AMD EPYC)."]}